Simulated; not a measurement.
{"formula": "Na4In3AlSe8", "space_group": "R-3m", "property": "relaxed structure and formation energy", "method": {"name": "r²SCAN", "program": "dft", "known_error": "On compounds other than oxides and halides in our tests, it missed measured formation enthalpies by 0.06 eV per atom and volumes by 1.6% on average. Its competing phases and elements may have used any of our builds. Put on one zero, their energies agreed within 0.13 meV per atom in nine of ten, but about one magnetic run in fifty ended in another state."}, "notes": ["A learned potential took the relaxation's first steps, and DFT finished it. No distortion of lower symmetry was looked for, except any that an order of spins or orbitals brings, so the crystal may be unstable against one.", "The hull is built from a list of measured and predicted phases of these elements, in the same method. Most of those were relaxed by a learned potential and then loosely by DFT, which in a few left the potential's cell as it was.", "A label such as Na1 counts that element's sites, in the structure's order.", "Our list of phases has no other structure of this formula, so none was compared.", "The gap in r²SCAN is typically 20 to 30% too narrow, by our tests."], "caution": "Some of these results are doubtful; see the notes after them.", "values": {"formation_energy_eV_per_atom": -1.04, "energy_above_hull_meV_per_atom": 26, "cohesive_energy_eV_per_atom": 3.25, "band_gap_eV": 1.42, "density_g_per_cm3": 4.87, "volume_Å3_per_atom": 23.35, "magnetic_order": "none", "dimensions_of_bonding": 3, "is_polar": false, "nearest_neighbours_Å": {"Al–Se": 2.64, "In–Se": 2.75, "Na–Se": 2.98}, "neighbours": {"Na1": "6 Se at 3.09 Å [NaSe₆ octahedron, angles 84 to 96°]", "Na2": "6 Se at 2.98 Å [NaSe₆ octahedron, angles 78 to 102°]", "In": "6 Se (2 at 2.75 and 4 at 2.77 Å) [InSe₆ octahedron, angles 84 to 96°]", "Al": "6 Se at 2.64 Å [AlSe₆ octahedron]", "Se1": "3 In at 2.75 Å and 3 Na at 2.98 Å", "Se2": "1 Al at 2.64 Å, 2 In at 2.77 Å and 3 Na (2 at 2.98 and 1 at 3.09 Å)"}, "shortest_distances_of_other_pairs_Å": {"Na–Na": 3.94, "In–In": 3.94, "In–Al": 3.94}, "lowest_mixture_of_other_formulas": [{"formula": "NaInSe2", "space_group": "R-3m", "share_of_atoms": 0.75, "formation_energy_eV_per_atom": -1.011, "structure_is_from": "the Materials Project"}, {"formula": "NaAlSe2", "space_group": "I-42d", "share_of_atoms": 0.25, "formation_energy_eV_per_atom": -1.23, "structure_is_from": "our own calculations"}], "energy_above_that_mixture_meV_per_atom": 26}, "structure": {"cell": {"a": 7.882, "c": 20.829}, "sites": [["Na", "3a", 0, 0, 0], ["Na", "9e", 0.5, 0, 0], ["In", "9d", 0.5, 0, 0.5], ["Al", "3b", 0, 0, 0.5], ["Se", "6c", 0, 0, 0.2406], ["Se", "18h", 0.159, 0.841, 0.5718]], "relaxed_in": "r²SCAN", "before_relaxation": {"source": "a calculated one from the Alexandria database", "space_group": "R-3m", "cell": {"a": 7.95, "c": 21.095}, "sites": [["Na", "3a", 0, 0, 0], ["Na", "9e", 0.5, 0, 0], ["In", "9d", 0.5, 0, 0.5], ["Al", "3b", 0, 0, 0.5], ["Se", "6c", 0, 0, 0.2404], ["Se", "18h", 0.1583, 0.8417, 0.5715]]}}, "notes_on_the_results": {"notes": ["Through its 6 Se, Na1 shares edges with 6 Na and 6 In, and corners with 6 Al. Through its 6 Se, Na2 shares edges with 6 Na, 4 In and 2 Al, and corners with 6 In. Through its 6 Se, In shares edges with 6 Na, 4 In and 2 Al, and corners with 6 Na. Through its 6 Se, Al shares edges with 6 Na and 6 In, and corners with 6 Na.", "The formation energy is relative to bcc Na, tetragonal In, fcc Al and trigonal Se.", "No moments survive from a start with parallel spins.", "Whether the band gap is direct is left open, since the calculated cell is nearly 4 copies of a smaller one, whose bands it folds together."]}, "run_times": {"relaxation_and_ground_state": ["The learned potential PET-MAD, first guess at the structure, which DFT may not use (16 atoms): 9 s on 4 vCPUs (Intel Xeon).", "r²SCAN single point, 2 runs (16 atoms): 14 s (3×3×3 k-mesh, spin-polarised) and 30 s (5×5×5 k-mesh) on 4 vCPUs (Intel Xeon).", "r²SCAN relaxation (16 atoms, 3×3×3 k-mesh, 5 steps): 22 s on 4 vCPUs (Intel Xeon).", "r²SCAN single point with band energies (16 atoms, 3×3×3 k-mesh, bands at 39 k-points): 5 s on 16 vCPUs (AMD EPYC).", "r²SCAN single point with band energies (16 atoms, 3×3×3 k-mesh, bands at 22 k-points): 18 s on 4 vCPUs (Intel Xeon).", "Together these used 7.5 vCPU-minutes."]}}